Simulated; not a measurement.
{"formula": "LiNbO3", "space_group": "R-3", "property": "electric field gradients and quadrupole couplings", "method": {"name": "r²SCAN", "program": "dft", "known_error": "In our tests on 74 crystals, 83 quadrupole couplings of various elements lay typically 10% from the measured ones, and within 25% four times in five, though small ones can be far off."}, "notes": ["The gradients are for atoms at rest. Vzz is the tensor's principal value of largest size. A coupling is the size of eQVzz/h, for the isotope's tabulated quadrupole moment Q (Stone, IAEA, INDC(NDS)-0833, 2021).", "The remaining notes are on the crystal's structure and ground state.", "A real form can lie above another if it is made at high pressure or temperature. DFT can also misrank two forms, as r²SCAN puts rutile above anatase, and hcp Co above bcc.", "In a wide-gap oxide of Ti, V, Nb, Ta, Mo or W, the gap in r²SCAN is typically 0 to 15% below the measured edge of absorption, by our tests."], "values": {"sites": {"Li": {"Vzz_1e21_V_per_m2": 0.051, "asymmetry": 0.0, "isotope": "7Li", "quadrupole_coupling_size_MHz": 0.05, "highest_NQR_line_MHz": 0.025}, "Nb": {"Vzz_1e21_V_per_m2": 8.08, "asymmetry": 0.0, "Vzz_axis": "along c", "isotope": "93Nb", "quadrupole_coupling_size_MHz": 62.5, "highest_NQR_line_MHz": 10.4}, "O": {"Vzz_1e21_V_per_m2": 1.74, "asymmetry": 0.76, "isotope": "17O", "quadrupole_coupling_size_MHz": 1.08, "highest_NQR_line_MHz": 0.297}}}, "measured": ["Measured on LiNbO3 (R3c): quadrupole coupling 0.0552 MHz (for Li, for ⁷Li).", "Measured on LiNbO3 (R3c): quadrupole coupling 22.02 MHz (for Nb, for ⁹³Nb)."], "structure": {"cell": {"a": 5.209, "c": 14.219}, "sites": [["Li", "6c", 0, 0, 0.1433], ["Nb", "6c", 0, 0, 0.3562], ["O", "18f", 0.029, 0.3173, 0.2556]], "relaxed_in": "r²SCAN", "starting_structure": "a measured one from the Crystallography Open Database"}, "ground_state": {"method": "r²SCAN", "program": "dft", "energy_above_hull_meV_per_atom": 31, "magnetic_order": "none"}, "notes_on_the_results": {"notes": ["By Löwdin's projections, Nb's d orbitals hold 3.08 electrons, and dxy + dx²−y² − (dxz + dyz)/2 − dz² is +0.09, with z along the axis of Vzz. These counts move charge from anions to cations, so they compare only between sites with like neighbours, and to about 0.03 electron. A positive imbalance makes Vzz more positive, but uneven p orbitals, which aren't counted, often outweigh it.", "The remaining notes are on the crystal's structure and ground state.", "The crystal lies 31 meV per atom above another structure of this formula, a measured one (COD 2101175) in space group R3c."]}, "run_times": {"this_property": ["r²SCAN single point with electric field gradients (10 atoms, 7×7×7 k-mesh): 11 s on 4 vCPUs (Intel Xeon).", "r²SCAN single point (10 atoms, 7×7×7 k-mesh): 7 s on 4 vCPUs (AMD EPYC).", "Together these used 72 vCPU-seconds."]}}